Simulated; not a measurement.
{"formula": "Cs2Ba2(CO3)3", "space_group": "I2_13", "property": "Raman spectrum", "method": {"name": "harmonic modes at Γ, from force constants, Born charges and Raman tensors by perturbation theory in r²SCAN, with Placzek's formula for a powder's areas at 532 nm and 300 K, off resonance", "program": "The DFT code, with our own scripts for the modes, their symmetries and their areas", "known_error": "In our tests on 40 insulators, half of 110 measured Raman lines were met within 1.4%, and nine in ten within 7%; the line of largest area was the one that is measured strongest in 8 of 10 crystals (whose spectra we took from memory), and no efficiency was set against a measured one."}, "notes": ["Strongest means of largest area. Widths aren't calculated, and a narrow line may stand taller.", "Only a few kinds of bond are examined in naming a mode's motion, so it may also stretch others.", "Stability away from Γ wasn't calculated.", "The remaining notes are on the crystal's structure and ground state.", "The gap in r²SCAN is typically 20 to 30% too narrow, by our tests."], "caution": "Some of these results are doubtful; see the notes after them.", "structure": {"cell": {"a": 10.364}, "sites": [["Cs", "8a", 0.0594, 0.0594, 0.0594], ["Ba", "8a", 0.2902, 0.2902, 0.2902], ["C", "12b", 0.4103, 0, 0.25], ["O", "12b", 0.2851, 0, 0.25], ["O", "24c", 0.0283, 0.1065, 0.7672]], "relaxed_in": "r²SCAN", "starting_structure": "a calculated one from the Materials Project"}, "values": {"lines_allowed_by_symmetry": 38, "strongest_line_cm-1": 1071, "strongest_line_percent_of_area": 16, "strongest_line_efficiency_1e-9_per_cm_per_sr": 26, "total_efficiency_1e-9_per_cm_per_sr": 170, "lines": [{"frequency_cm-1": 36, "symmetry": "T", "area_percent_of_strongest": null, "kinetic_energy_and_motion": "Cs 78%, O 17%"}, {"frequency_cm-1": 58, "symmetry": "A", "area_percent_of_strongest": 9, "kinetic_energy_and_motion": "Cs 91%"}, {"frequency_cm-1": 58, "symmetry": "T", "area_percent_of_strongest": 92, "kinetic_energy_and_motion": "Cs 58%, Ba 31%"}, {"frequency_cm-1": 62, "symmetry": "T", "area_percent_of_strongest": 3, "kinetic_energy_and_motion": "Cs 48%, Ba 39%"}, {"frequency_cm-1": 67, "symmetry": "E", "area_percent_of_strongest": "<1", "kinetic_energy_and_motion": "Cs 87%"}, {"frequency_cm-1": 69, "symmetry": "T", "area_percent_of_strongest": 17, "kinetic_energy_and_motion": "Ba 47%, Cs 34%, O 18%"}, {"frequency_cm-1": 82, "symmetry": "A", "area_percent_of_strongest": 3, "kinetic_energy_and_motion": "Ba 84%"}, {"frequency_cm-1": 96, "symmetry": "T", "area_percent_of_strongest": 26, "kinetic_energy_and_motion": "O 47%, Ba 34%, Cs 15%"}, {"frequency_cm-1": 110, "symmetry": "T", "area_percent_of_strongest": 5, "kinetic_energy_and_motion": "O 82%; turns CO₃ groups"}, {"frequency_cm-1": 112, "symmetry": "E", "area_percent_of_strongest": 43, "kinetic_energy_and_motion": "Ba 67%, O 20%"}, {"frequency_cm-1": 122, "symmetry": "T", "area_percent_of_strongest": "<1", "kinetic_energy_and_motion": "O 75%; shifts CO₃ groups"}, {"frequency_cm-1": 126, "symmetry": "T", "area_percent_of_strongest": 12, "kinetic_energy_and_motion": "O 48%, Ba 45%"}, {"frequency_cm-1": 137, "symmetry": "T", "area_percent_of_strongest": 7, "kinetic_energy_and_motion": "O 82%"}, {"frequency_cm-1": 147, "symmetry": "A", "area_percent_of_strongest": "<1", "kinetic_energy_and_motion": "O 72%"}, {"frequency_cm-1": 147, "symmetry": "T", "area_percent_of_strongest": 82, "kinetic_energy_and_motion": "O 84%; turns CO₃ groups"}, {"frequency_cm-1": 154, "symmetry": "E", "area_percent_of_strongest": 64, "kinetic_energy_and_motion": "O 84%"}, {"frequency_cm-1": 156, "symmetry": "T", "area_percent_of_strongest": 31, "kinetic_energy_and_motion": "O 79%; shifts CO₃ groups"}, {"frequency_cm-1": 158, "symmetry": "T", "area_percent_of_strongest": 38, "kinetic_energy_and_motion": "O 88%; turns CO₃ groups"}, {"frequency_cm-1": 181, "symmetry": "A", "area_percent_of_strongest": 3, "kinetic_energy_and_motion": "O 87%"}, {"frequency_cm-1": 182, "symmetry": "T", "area_percent_of_strongest": 12, "kinetic_energy_and_motion": "O 72%, Ba 16%; shifts CO₃ groups"}, {"frequency_cm-1": 184, "symmetry": "E", "area_percent_of_strongest": 19, "kinetic_energy_and_motion": "O 71%, Ba 20%"}, {"frequency_cm-1": 204, "symmetry": "T", "area_percent_of_strongest": 24, "kinetic_energy_and_motion": "O 86%; turns CO₃ groups"}, {"frequency_cm-1": 212, "symmetry": "T", "area_percent_of_strongest": 9, "kinetic_energy_and_motion": "O 82%; shifts CO₃ groups"}, {"frequency_cm-1": 689, "symmetry": "E", "area_percent_of_strongest": 7, "kinetic_energy_and_motion": "O 93%; bends CO₃ groups"}, {"frequency_cm-1": 689, "symmetry": "T", "area_percent_of_strongest": "<1", "kinetic_energy_and_motion": "O 93%; bends CO₃ groups"}, {"frequency_cm-1": 691, "symmetry": "A", "area_percent_of_strongest": "<1", "kinetic_energy_and_motion": "O 93%; bends CO₃ groups"}, {"frequency_cm-1": 693, "symmetry": "T", "area_percent_of_strongest": 6, "kinetic_energy_and_motion": "O 92%; bends CO₃ groups"}, {"frequency_cm-1": 695, "symmetry": "T", "area_percent_of_strongest": 2, "kinetic_energy_and_motion": "O 93%; bends CO₃ groups"}, {"frequency_cm-1": 869, "symmetry": "T", "area_percent_of_strongest": "<1", "kinetic_energy_and_motion": "C 81%, O 19%; bends CO₃ groups"}, {"frequency_cm-1": 872, "symmetry": "T", "area_percent_of_strongest": "<1", "kinetic_energy_and_motion": "C 81%, O 19%; bends CO₃ groups"}, {"frequency_cm-1": 1070, "symmetry": "T", "area_percent_of_strongest": "<1", "kinetic_energy_and_motion": "O 100%; stretches C–O symmetrically"}, {"frequency_cm-1": 1071, "symmetry": "A", "area_percent_of_strongest": 100, "kinetic_energy_and_motion": "O 100%; stretches C–O symmetrically"}, {"frequency_cm-1": 1071, "symmetry": "E", "area_percent_of_strongest": 10, "kinetic_energy_and_motion": "O 100%; stretches C–O symmetrically"}, {"frequency_cm-1": 1400, "symmetry": "T", "area_percent_of_strongest": "<1", "kinetic_energy_and_motion": "C 72%, O 27%; stretches C–O antisymmetrically"}, {"frequency_cm-1": 1400, "symmetry": "E", "area_percent_of_strongest": "<1", "kinetic_energy_and_motion": "C 72%, O 28%; stretches C–O antisymmetrically"}, {"frequency_cm-1": 1421, "symmetry": "A", "area_percent_of_strongest": "<1", "kinetic_energy_and_motion": "C 72%, O 28%; stretches C–O antisymmetrically"}, {"frequency_cm-1": 1431, "symmetry": "T", "area_percent_of_strongest": "<1", "kinetic_energy_and_motion": "C 74%, O 26%; stretches C–O antisymmetrically"}, {"frequency_cm-1": 1472, "symmetry": "T", "area_percent_of_strongest": 12, "kinetic_energy_and_motion": "C 72%, O 28%; stretches C–O antisymmetrically"}], "optical_modes_by_where_symmetry_allows_them": {"Raman": "7A + 7E", "Raman and infrared": "24T"}, "mean_electronic_permittivity": 2.65}, "ground_state": {"method": "r²SCAN", "program": "dft", "energy_above_hull_meV_per_atom": 0, "magnetic_order": "none"}, "notes_on_the_results": {"notes": ["Its lines under 50 cm⁻¹ aren't counted among the strongest, in the shares or in the efficiencies. They lie close to the laser's own line, and their areas go nearly as the inverse square of an unsure frequency. As calculated, and in percent of the strongest line above 50 cm⁻¹, the area is 21 at 36 cm⁻¹.", "The line at 58 cm⁻¹ is 92% as strong as the strongest, so a small error could make them change places.", "In the vibration at 1071 cm⁻¹, with the largest move of an atom taken as 0.1 Å, the first-order changes of length include +0.09 to +0.11 Å for C–O (1.29 to 1.30 Å long), −0.07 to 0.00 Å for Ba–O (2.74 to 3.04 Å long, and changing most at 2.76) and −0.07 to +0.04 Å for Cs–O (3.08 to 3.64 Å long, and changing most at 3.12).", "For the three strongest lines above 50 cm⁻¹, the sites with at least 15% of the kinetic energy are: O2 (65%) and O1 (35%) in the A line at 1071 cm⁻¹; Cs (58%) and Ba (31%) in the T line at 58 cm⁻¹; O2 (53%) and O1 (30%) in the T line at 147 cm⁻¹. An element's sites are numbered in the structure's order.", "Polar modes are given at their transverse frequencies, with only the Raman area that is scattered within about 15 cm⁻¹ of those. Their longitudinal and oblique waves scatter at other frequencies, up to 1484 cm⁻¹, and are left out of the lines, the total and the shares."]}, "run_times": {"this_property": ["r²SCAN DFPT Γ-point phonons, permittivity and Born charges with their ground state (32 atoms, 3×3×3 k-mesh, further k-points of its own for the field's response): 72 s on 16 vCPUs (AMD EPYC).", "r²SCAN DFPT Raman tensors and χ⁽²⁾ with their ground state (32 atoms, 2×2×2 k-mesh, further k-points of its own for the field's response): 49 s on 16 vCPUs (Intel Xeon).", "Together these used 32 vCPU-minutes."]}}